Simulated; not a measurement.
{"formula": "RbCuTiTe2Se", "space_group": "P2_1/m", "property": "plasma frequency and Fermi velocity", "method": {"name": "r²SCAN+rVV10", "program": "The DFT code and BoltzTraP2 26.3.1", "known_error": "In our tests on 28 metals, its plasma frequencies missed the measured ones by 13% in the median and were mostly too high, most of all in the magnets Fe and FeSn, at 1.7 and 2.6 times the measured."}, "notes": ["BoltzTraP2 interpolated the bands from 1332 irreducible k-points. The sums over the Fermi surface are at 300 K, without spin–orbit coupling. The plasma frequency is Drude's, unscreened. All electrons are taken to have one mean free path λ, which isn't calculated. Correlations that make electrons heavier are left out.", "These are the figures of the magnetic order that is given, and can change much with that order."], "caution": "Some of these results are doubtful; see the notes after them.", "structure": {"cell": {"a": 8.93, "b": 3.919, "c": 10.201, "beta": 114.64}, "sites": [["Rb", "2e", 0.2306, 0.25, 0.2323], ["Cu", "2e", 0.4239, 0.25, 0.9026], ["Ti", "2e", 0.8222, 0.25, 0.3522], ["Te", "2e", 0.3968, 0.25, 0.6407], ["Te", "2e", 0.7451, 0.25, 0.0606], ["Se", "2e", 0.9759, 0.25, 0.6294]], "relaxed_in": "r²SCAN+rVV10", "starting_structure": "a calculated one from the Open Quantum Materials Database"}, "values": {"plasma_frequency_eV": 1.01, "rms_fermi_velocity_1e5_m_per_s": 2.69, "resistivity_times_mean_free_path_1e-16_ohm_m2": 148, "lowest_plasma_frequency_eV": 0.1, "highest_plasma_frequency_eV": 1.59, "resistivity_times_mean_free_path_along_best_axis_1e-16_ohm_m2": 62.1, "resistivity_times_mean_free_path_along_worst_axis_1e-16_ohm_m2": null, "spin_polarisation_of_current_percent": 2}, "ground_state": {"method": "r²SCAN+rVV10", "program": "dft", "energy_above_hull_meV_per_atom": 9, "magnetic_order": "ferromagnetic", "kind_of_order_is_decided_in_this_method": false}, "notes_on_the_results": {"notes": ["The plasma frequency is 1.59 eV along b, 0.72 along [101] and 0.10 at 8° from [10−1], with a root mean square of 1.01.", "The resistivity times λ is 62.1 × 10⁻¹⁶ Ω m² along b, 256 along [101] and 4900 at 9° from [10−1], with a harmonic mean of 148. A product of over 999 isn't given as a value, since it is only rough, and the k-mesh's noise can make it far too low.", "The mean plasma frequency is 0.72 eV for the majority spin and 0.71 eV for the minority spin, which add in squares. In these sums the two spins have 0.11 and 0.04 states per eV and atom, with root-mean-square velocities of 2.22 and 3.78 × 10⁵ m/s. With one relaxation time, the current's spin polarisation is 2%, in favour of the majority spin.", "A plasma frequency under 0.2 eV may be mostly the k-mesh's noise.", "In this method it has few carriers, whose number rests on a slight overlap of the bands, so these figures are only rough.", "The remaining notes are on the crystal's structure and ground state.", "The magnetic order is undecided, since no order with opposed spins was tried. DFT often gives a metal weak moments that the real one lacks, so this one's may not be real."]}, "run_times": {"this_property": ["r²SCAN+rVV10 single point with band energies, 8 runs (12 atoms, 270 k-points, spin-polarised): from 43 s (bands at 72 k-points) to 2.8 min (bands at 666 k-points) on 16 vCPUs, summing to 12 min.", "BoltzTraP2, band interpolation and Boltzmann transport, 4 runs (12 atoms, 8 bands): from 2 s (72 irreducible k-points) to 7 s (1,332 irreducible k-points) on 4 vCPUs (AMD EPYC), summing to 14 s.", "Together these used 3.3 vCPU-hours."]}}